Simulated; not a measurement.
{"formula": "Pb2Cu(OH)2Br3", "space_group": "I4_1/acd", "property": "Bader charges", "method": {"name": "r²SCAN+rVV10, with Bader's analysis of the density", "program": "our DFT code", "known_error": "In our tests on over 100 crystals, our DFT code's and VASP's mean charges of an element differed by 0.01 e in the median, and by about 0.3 e at most, in perchlorates, where our DFT code's match a calculation with all the electrons."}, "notes": ["A Bader charge is not an oxidation state: in a salt it's usually smaller, and in an alloy it also counts how the atoms share the space.", "Our own script averages the atoms' charges, and gives any maximum of the density on a bond between two like atoms of a non-metal or metalloid to those atoms.", "The values leave out spin–orbit coupling.", "The remaining notes are on the crystal's structure and ground state.", "r²SCAN binds monovalent Cu in halides too weakly against divalent Cu and the metal, by 0.3 to 0.5 eV for each Cu atom in our tests against measurement. So it makes the real CuCl, CuBr and CuI unstable, and halides with less Cu too stable.", "r²SCAN+rVV10 puts Cu's and Ag's filled d levels too high, so such a compound's gap is typically 1 to 2 eV too narrow, and can close.", "With spin–orbit coupling a gap in r²SCAN+rVV10 is usually too narrow, so it needn't be nearer the real one than the gap without."], "caution": "The crystal's structure or ground state is in some doubt; see the notes after the results.", "structure": {"origin_choice": 2, "cell": {"a": 14.135, "c": 15.741}, "sites": [["Pb", "32g", 0.0966, 0.1517, 0.4578], ["Cu", "16f", 0.3352, 0.5852, 0.125], ["O", "32g", 0.0688, 0.182, 0.9418], ["H", "32g", 0.1079, 0.14, 0.2742], ["Br", "16e", 0.2254, 0, 0.25], ["Br", "32g", 0.0025, 0.047, 0.6228]], "relaxed_in": "r²SCAN+rVV10", "starting_structure": "a measured one from the Crystallography Open Database"}, "values": {"mean_charges_e": {"Pb": 1.36, "Cu": 0.51, "O": -1.24, "H": 0.58, "Br": -0.63}, "mean_basin_volumes_Å3": {"Pb": 23.7, "Cu": 14.2, "O": 14.4, "H": 2.3, "Br": 33.7}}, "ground_state": {"method": "r²SCAN+rVV10", "program": "our DFT code", "energy_above_hull_meV_per_atom": 3, "magnetic_order": "none"}, "notes_on_the_results": {"notes": ["The remaining notes are on the crystal's structure and ground state.", "The ground state's band edges weren't searched for again with spin–orbit coupling, so its gap with that may be too wide."]}, "run_times": {"this_property": ["Our DFT code, r²SCAN+rVV10 single point with Bader charges (80 atoms, 3×3×3 k-mesh): 1.7 min on 16 vCPUs (Intel Xeon)."]}}